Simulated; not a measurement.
{"formula": "Ba3Sr2Ca", "space_group": "Cmmm", "property": "Bader charges", "method": {"name": "r²SCAN, with Bader's analysis of the density", "program": "our DFT code", "known_error": "In our tests on over 100 crystals, our DFT code's and VASP's mean charges of an element differed by 0.01 e in the median, and by about 0.3 e at most, in perchlorates, where our DFT code's match a calculation with all the electrons."}, "notes": ["Sites are numbered by element in the order of the structure's list, and are given only where an element's atoms differ by 0.05 e or more.", "A Bader charge is not an oxidation state: in a salt it's usually smaller, and in an alloy it also counts how the atoms share the space.", "Our own script averages the atoms' charges, and gives any maximum of the density on a bond between two like atoms of a non-metal or metalloid to those atoms.", "Electrons between the atoms, as in an electride, count as an atom's unless the density has a maximum there."], "caution": "The crystal's structure or ground state is in some doubt; see the notes after the results.", "values": {"mean_charges_e": {"Ba": 0.31, "Sr": -0.04, "Ca": -0.86}, "charges_of_unlike_sites_e": {"Ba1": 0.38, "Ba2": 0.27}, "mean_basin_volumes_Å3": {"Ba": 54.4, "Sr": 58.0, "Ca": 70.8}}, "structure": {"cell": {"a": 6.861, "b": 20.386, "c": 5.008}, "sites": [["Ba", "2a", 0, 0, 0], ["Ba", "4j", 0, 0.1676, 0.5], ["Sr", "4i", 0, 0.3396, 0], ["Ca", "2c", 0.5, 0, 0.5]], "relaxed_in": "r²SCAN", "starting_structure": "a calculated one from the Alexandria database"}, "ground_state": {"method": "r²SCAN", "program": "our DFT code", "energy_above_hull_meV_per_atom": 25, "magnetic_order": "antiferromagnetic", "kind_of_order_is_decided_in_this_method": false}, "notes_on_the_results": {"notes": ["The remaining notes are on the crystal's structure and ground state.", "The magnetic order is undecided, since the lowest states are too close to rank with confidence. Only some starts reach its moments, and DFT often gives such a metal moments that the real one lacks, so this one's may not be real.", "In the search of magnetic orders, one start lost its moments as it relaxed, and ended about 12 meV per atom below the ground state that is given, in another structure. So the crystal has a lower form.", "In its magnetic order, a distortion strains the crystal by up to 2.0% and shifts atoms by up to 0.04 Å, which is averaged out in the structure that is given."]}, "run_times": {"this_property": ["Our DFT code, r²SCAN single point with Bader charges (12 atoms, 144 k-points, spin-polarised): 11 min on 16 vCPUs (AMD EPYC)."]}}